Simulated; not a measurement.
{"formula": "TbHo3S6", "space_group": "P2_1/m", "property": "point defect", "of": {"defect": "interstitial Ho"}, "method": {"name": "HSE06 supercell at one k-point, with the atoms held where r²SCAN left them after a search in PBEsol, and corrected for its size, with the 4f electrons of Ho held in the core, as many as Ho³⁺ has", "program": "VASP 6.6.1, with our DFT code for the band gap and the permittivities, and pydefect 0.10.1 for the correction", "known_error": "This sort of defect wasn't checked systematically, but donors' levels deeper than 0.1 eV were 0.3 eV from measured ones on average, and anion vacancies' 0.5 eV; any level at which the 4f shell of Ho gains or loses an electron is missing, and so is any charge that needs one."}, "notes": ["Charges from +3 to +1 were calculated, in a supercell of 60 atoms whose images lie 11.0 Å apart. There, at one mean-value k-point, away from Γ, VASP relaxed six defect structures with PBEsol, and then, with r²SCAN, the best at each charge that the defect held. A relaxation stops, often at its first step in the second functional, once it is predicted to gain under 4 meV more in the first or 8 meV in the second, and that gain is counted. One that runs out of steps may have up to 50 meV left. The size correction (after Kumagai and Oba) uses a static permittivity of 14.6 to 17.7 by axis.", "Each charge's spin was chosen at a k-point that splits degenerate levels, and in PBEsol unless another came close there, so a higher one may be the true one. Only its likeliest places were calculated, so a lower one may have been missed. Only the nearest neighbours are listed, so longer bonds may be left out.", "The remaining notes are on the crystal's structure and ground state.", "Tb and Ho are calculated as trivalent, with their 4f electrons held in the core, so those moments and levels are left out. Their PAW files are pslibrary's, regenerated with an added f projector that was set by agreement with VASP.", "The gap in r²SCAN is typically 20 to 30% too narrow, by our tests."], "caution": "Some of these results are doubtful; see the notes after them.", "values": {"host_band_gap_eV": 1.9, "stable_charges": null, "transition_levels": [{"charges": "+3/+2", "above_valence_band_eV": null, "below_conduction_band_eV": null}, {"charges": "+2/+1", "above_valence_band_eV": null, "below_conduction_band_eV": null}, {"charges": "+1/0", "above_valence_band_eV": null, "below_conduction_band_eV": null}]}, "structure": {"cell": {"a": 10.966, "b": 3.925, "c": 11.233, "beta": 108.77}, "sites": [["Tb", "2e", 0.0452, 0.25, 0.1913], ["Ho", "2e", 0.1611, 0.25, 0.5843], ["Ho", "2e", 0.4343, 0.25, 0.3317], ["Ho", "2e", 0.682, 0.25, 0.0032], ["S", "2e", 0.1122, 0.25, 0.9626], ["S", "2e", 0.3973, 0.25, 0.5623], ["S", "2e", 0.4774, 0.25, 0.1127], ["S", "2e", 0.7433, 0.25, 0.7757], ["S", "2e", 0.8077, 0.25, 0.2509], ["S", "2e", 0.9184, 0.25, 0.5975]], "relaxed_in": "r²SCAN", "starting_structure": "a calculated one from the Alexandria database"}, "ground_state": {"method": "r²SCAN", "program": "our DFT code", "energy_above_hull_meV_per_atom": 3, "magnetic_order_without_4f_moments": "none"}, "notes_on_the_results": {"notes": ["VASP then ran HSE06 on two of the defect's structures and on the perfect cell, with the atoms held. Those are the states that were stable in r²SCAN or might become so, and the hybrid hasn't tested any other charge. The valence-band top is the perfect cell's highest level, moved by r²SCAN's step from its k-point to the true top, and the gap of 1.9 eV is HSE06's by our DFT code. The 4f electrons of Tb and Ho are held in the core, so any band edge, level or trapping that they would bring is left out.", "A carrier is widely spread in the hybrid. In so small a cell its exchange with itself and the size correction then make its level too deep, so that isn't settled.", "As the Fermi level rises through the gap, the defect's charge seems to go from +3 to +2, then +1, then 0. (+3/+2) isn't settled, and came out 1.48 eV above the valence-band top and 0.42 eV below the conduction-band bottom. (+2/+1) isn't settled: at a charge of +1, a further electron may well be held like the one before it, but this method can't show by how much. (+1/0) isn't settled: at a charge of +1, a further electron may well be held like the one before it, but this method can't show by how much. It isn't known whether the defect can turn negative.", "Counting from the valence-band top, the study from r²SCAN's energies, in the same gap, has (+3/+2) not settled; (+2/+1) not settled; (+1/0) not settled. Not all of that study's levels are settled.", "At a charge of +3, it has 6 S at 2.55 to 2.93 Å. At a charge of +2, with one unpaired electron and 53% of the atoms' spin on three Ho and five Tb, it has 6 S at 2.55 to 2.92 Å.", "At a charge of +2 a carrier has a wide orbital, which in so small a cell gains up to 0.10 eV too much by exchange with itself, so it may be bound that much less."]}, "run_times": {"this_property": ["Our DFT code, r²SCAN single point (20 atoms, 24 k-points): 16 s on 4 vCPUs (Intel Xeon).", "Our DFT code, HSE06 single point (20 atoms, 48 k-points): 2.0 min on 32 vCPUs (Intel Xeon).", "Our DFT code, r²SCAN single point with band energies (20 atoms, 48 k-points, bands at 4 k-points): 31 s on 4 vCPUs (Intel Xeon).", "Our DFT code, r²SCAN DFPT Γ-point phonons, permittivity and Born charges with their ground state (20 atoms, 48 k-points, 336-point k-mesh for the field's response in a reduced basis): 26 min on 16 vCPUs (Intel Xeon).", "pydefect, finite-size charge corrections, 9 runs: 2 to 3 s each on 4 vCPUs, summing to 21 s.", "Its runs, timed or not, include those on the perfect crystal, and the semilocal search for the defect's structures."]}}